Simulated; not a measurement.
{"material": "amorphous Ge₄₂Te₅₈", "family": "selector and phase-change alloys", "design": {"base": "Ge", "second": "Te", "second_percent": 58, "third": null, "third_percent": 0, "fourth": null, "fourth_percent": 0}, "nominal_atomic_percent": {"Ge": 42.0, "Te": 58.0}, "method": "A learned potential (a NEP) cooled 6 melts of about 100 atoms (starting temperature 1200 K) at 0.7 to 6.3 K/ps, under 0.3 GPa, and another, PET-MAD, annealed them. r²SCAN+rVV10 then relaxed each glass's atoms and volume at 0 K. The melts were cooled under a load, which was chosen to bring six trial glasses near their measured densities. So fast a quench leaves more disorder than a real glass has, and the composition may really crystallise or unmix. VASP then calculated the cells in r²SCAN+rVV10 at one k-point, without spin. A learned potential proposes how the ions follow a strain or a field, and directions in which it slides are pinned. That can leave one cell's modulus a fifth too high. The moduli are Voigt's averages, an upper bound. Neighbours are counted within 0.4 Å of the sum of their covalent radii but not across four-membered rings, and their means are over the atoms. The mean bond length averages each kind of bond's median. The formation energy is from the elements' crystals and molecules, with no correction. The electrons' responses are plain r²SCAN's. The spectrum is of independent electrons on a finer mesh, with the empty bands raised by HSE06's shift. Tauc's line is fitted where α is 100,000 to 400,000 per cm. The index is at 1550 nm, from that spectrum alone. The index leaves out the defects' absorption, below the Tauc gap or under 0.25 eV in r²SCAN. A nearly gapless cell's index can be a fifth from the others'.", "check_against_measurements": {"summary": "Against measurements on chalcogenide films and glasses, this method's mean error, and its root-mean-square error in a change, were: density 3% low and 4% (32 cases, and 1 with no value); Young's modulus 14% low and 20% (32 cases); index 7% high and 11% (18 cases); dielectric constant κ 4% high and 24% (8 cases, and 2 with no value); Tauc gap 22% low and 29% (27 cases). Over amorphous materials of all sorts, they were 1% high and 2% for 50 bond lengths, and 1% high and 13% for 53 coordination numbers. Between like materials the Tauc gap did no better than predicting no change. There were too few cases to judge dielectric constant κ. No formation energy or thermal conductivity was compared.", "properties": {"density": {"bar": "met", "least_change_taken_as_resolved": "10%"}, "Young's modulus": {"bar": "missed, with an error in a change of 20%, against a bar of 13% and 44% for predicting no change", "least_change_taken_as_resolved": "22%"}, "refractive index": {"bar": "missed, with an error in a change of 11%, against a bar of 3.5% and 22% for predicting no change", "least_change_taken_as_resolved": "13%"}, "mean bond length": {"bar": "missed, with an error in a change of 2.7% among films, against a bar of 2% and 22% for predicting no change", "least_change_taken_as_resolved": "4%"}, "mean coordination number": {"bar": "missed, with an error in a change of 13% (15% among films), against a bar of 10% and 69% for predicting no change", "least_change_taken_as_resolved": "17%"}}, "failed": {"Tauc gap, between like materials": "an error in a change of 29%, against a bar of 9% and 24% for predicting no change"}}, "density_g_per_cm3": {"mean": 5.574, "standard_error": 0.053, "cells": 6}, "youngs_modulus_gpa": {"mean": 28.922, "standard_error": 1.117, "cells": 6}, "refractive_index": {"mean": 4.822, "standard_error": 0.199, "cells": 4}, "mean_coordination": {"mean": 2.82, "standard_error": 0.021, "cells": 6}, "mean_bond_length_angstrom": {"mean": 2.712, "standard_error": 0.02, "cells": 6}, "formation_energy_ev_per_atom": {"mean": 0.054, "standard_error": 0.005, "cells": 6}, "neighbours": {"Ge": {"Ge": {"number": 0.444, "median_distance_angstrom": 2.541}, "Te": {"number": 2.996, "median_distance_angstrom": 2.716}}, "Te": {"Ge": {"number": 2.17, "median_distance_angstrom": 2.716}, "Te": {"number": 0.201, "median_distance_angstrom": 2.889}}}, "notes_on_the_results": {"remarks": ["3 of the 6 melts showed Bragg peaks at first, and ended amorphous only when cooled again, faster.", "Cell 2 gave no response to a field. Its gap in r²SCAN is under 0.25 eV, which is too narrow for a finite field.", "Cell 3 gave no response to a field. Its gap in r²SCAN is under 0.25 eV, which is too narrow for a finite field.", "Cell 4 gave no response to a field. Its gap in r²SCAN is under 0.25 eV, which is too narrow for a finite field.", "HSE06's highest filled and lowest empty levels at Γ, which may be a defect's, lie 0.72, 0.34, 0.34, 0.22 eV apart in the cells. It puts the six levels on each side of the gap 0.24 eV further apart, on average, than r²SCAN does.", "No Tauc gap is given, since the fitted line ends below the cells' lowest transitions.", "The cells' own indices are 4.423, 4.804, 4.939, 5.294, and those cells' mean density is 5.584 g/cm³.", "These cells' mean spectrum absorbs at the index's wavelength (α is about 100,000 cm⁻¹), so that figure is the real part."]}, "run_times": ["melt and quench on a learned NEP in LAMMPS, and an anneal on PET-MAD-S 1.6, 6 runs (100 atoms): 656 to 902 s each on 4 vCPUs (Intel Xeon).", "r²SCAN+rVV10 relaxation in VASP, 6 runs (100 atoms): 395 to 958 s each on 16 vCPUs (AMD EPYC, Intel Xeon).", "r²SCAN response to a field in VASP (100 atoms): 2,610 s on 16 vCPUs (AMD EPYC).", "r²SCAN+rVV10 force constants in VASP (100 atoms): 658 s on 16 vCPUs (Intel Xeon).", "r²SCAN+rVV10 elastic constants in VASP, 6 runs (100 atoms): 773 to 1,177 s each on 16 vCPUs (AMD EPYC, Intel Xeon).", "HSE06 levels in VASP, 4 runs (100 atoms): 123 to 243 s each on 16 vCPUs (AMD EPYC, Intel Xeon).", "r²SCAN optical spectrum in VASP, 4 runs (100 atoms): 327 to 457 s each on 16 vCPUs (AMD EPYC, Intel Xeon).", "r²SCAN response to a field in VASP, with no result, 3 runs: 69 to 143 s each on 16 vCPUs (AMD EPYC, Intel Xeon)."]}